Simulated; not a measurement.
{"material": "ZrMoP", "space_group": "P-62m (189)", "method": "Plane-wave PAW DFT in our DFT code, on a perfect, fully ordered crystal, which may really be disordered, or stable only at another pressure or temperature. The main method, r²SCAN, relaxed it at 0 K within its space group, and searched its primitive cell for a lower electronic or magnetic state. Its Fermi surface is in r²SCAN, PBEsol, LAK (the meta-GGA of Lebeda, Aschebrock and Kümmel), HSE06 and r²SCAN with spin–orbit coupling, all from that structure and any moments, with no further search. Spin–orbit coupling is left out unless it's named. The interpolated bands were cut into sheets at a row of energies, for a thermal mean at 295 K, and Chambers's formula was summed over the electrons' semiclassical orbits on them, without magnetic breakdown. Except in any section on phonons, the scattering isn't calculated. Every state is assumed to have either the same mean free path λ or the same relaxation time, whose size then cancels from the weak-field Hall coefficient. In r²SCAN with spin–orbit coupling the sheets are the program's coarser ones, since the run with the usual ones failed. The Hall tensors for assumed scattering in r²SCAN with spin–orbit coupling, at 295 K, and any bands' parts of them, come instead from further runs, in which our own code summed the weak-field limit of Chambers's formula over the sheets' triangles, with no orbits. Those sheets were cut at the usual accuracy.", "definitions": "The Hall tensor R is that of E = (R B) × J, and is negative for electrons. Its mean is a third of its trace. The Hall density is 1/|eR|, from that mean, and counts the carriers only for a single round pocket. ρλ is the resistivity times an equal path, and its mean is that of the mean conductivity. The Hall mobility is the size of the mean R over the mean resistivity, so in an anisotropic metal it mixes directions. It's left out where the anisotropy is extreme, or puts it above the mobility for every choice of axes. The ballistic conductance is per area of the named plane. x lies along a, y in the plane of a and b, and z at right angles to both.", "tests": "Our tests, as shares of a Hall tensor's largest component (or of 0.5e-10 m³/C, if that is more), for assumed scattering: in the main method, finer meshes and sheets moved about 4,000 metals' tensors at 0 K by a median 0.3%, about one in 100 by over 10%, and the worst by 56%. Our own sum over the triangles stands in for the orbits where the usual sheets failed, where ρλ differs over tenfold between directions, or where the tensors at 0 and 295 K lie very far apart. In PBEsol, VASP with BoltzTraP2 repeated 131 cells of up to 8 atoms within a median 2.5% for equal paths and 5% for equal times, though a tenth were over about 20% off, and the worst 73%. The finer settings moved the mean transverse magnetoresistance at 100 T nm by a median 0.3% of itself and up to 20%, where it's over 0.001%. HSE06's k-mesh is twice as coarse as the others', and neither it nor the phonons' meshes were tested.", "lab_check": "Our Hall coefficients missed their lab check, which was fixed beforehand for equal paths. In 15 nonmagnetic compounds at room temperature, two of them silicides and none an aluminide, the main method's differed from the measured ones by a median 59%, with one sign wrong, and 5 of 14 elements' signs were wrong too. For equal times the compounds' differed by 57%, with no sign wrong. With the phonons' own scattering they differed by 39%, with no sign wrong, in the 14 that gave a value. Most of the measurements are of films or were read off figures, and three doubtful ones were left out. Other studies of three of our worst misses, which we looked for only afterwards, differ from those used by up to tenfold and lie nearer to ours, so these figures may overstate our errors up to twofold.", "series": ["Crystals in P-62m with 3 Mo, 1+2 P and 3 X in the primitive cell: Hall coefficients", "Crystals in P-62m with 1+2 P, 3 Zr and 3 X in the primitive cell: Hall coefficients"], "doubts": ["Some of these results are doubtful; see the notes after them."], "with_the_phonons'_scattering": "Its phonons weren't calculated, so its stability is unchecked too.", "Hall_coefficient_at_295_K_for_assumed_scattering_1e-10_m3_C": {"r²SCAN": {"equal_mean_free_paths": {"field along a": 5.12, "field along c": -4.72, "mean": 1.84}, "equal_relaxation_times": {"field along a": 0.979, "field along c": -6.2, "mean": -1.41}}, "PBEsol": {"equal_mean_free_paths": {"field along a": 6.61, "field along c": -1.57, "mean": 3.88}, "equal_relaxation_times": {"field along a": 2.72, "field along c": -1.72, "mean": 1.24}}, "LAK": {"equal_mean_free_paths": {"field along a": 4.43, "field along c": -6.18, "mean": 0.896}, "equal_relaxation_times": {"field along a": 0.583, "field along c": -8.47, "mean": -2.44}}, "HSE06": {"equal_mean_free_paths": {"field along a": 4.58, "field along c": -7.92, "mean": 0.41}, "equal_relaxation_times": {"field along a": 1.53, "field along c": -8.86, "mean": -1.94}}, "r²SCAN with spin–orbit coupling": {"equal_mean_free_paths": {"field along a": 4.89, "field along c": -4.38, "mean": 1.8}, "equal_relaxation_times": {"field along a": 1.11, "field along c": -6.9, "mean": -1.56}}}, "its_mean_for_equal_paths": {"sign": "All 5 methods with a value have it positive, though they share that assumption.", "range_across_methods_1e-10_m3_C": 3.47, "as_percent_of_their_mean_size": 200.0, "equal_times_give_the_opposite_sign_in": ["r²SCAN", "LAK", "HSE06", "r²SCAN with spin–orbit coupling"]}, "from_that_mean": {"PBEsol": {"sign": "as of holes", "Hall_density_1e22_per_cm3": 1.61, "Hall_density_per_atom": 0.257, "Hall_mobility_for_each_nm_of_path_cm2_V_s": 1.37}}, "by_band_in_r²SCAN_for_equal_paths": {"about": "The bands near the Fermi level, upwards in energy, but for those with next to no part. Two that a screw axis sticks together on a face of the zone count as one.", "bands": [{"percent_of_the_conductivity": 0.9, "part_of_the_mean_Hall_coefficient_1e-10_m3_C": 1.35}, {"percent_of_the_conductivity": 54.2, "part_of_the_mean_Hall_coefficient_1e-10_m3_C": 5.47}, {"percent_of_the_conductivity": 44.9, "part_of_the_mean_Hall_coefficient_1e-10_m3_C": -4.98}]}, "magnetoresistance": {"about": "The rise of the resistivity in a field, in % and to no finer than 0.001, for equal paths. It depends only on the field times the path. A mean is over fields and currents along x, y and z. These values have no lab check.", "transverse_mean": {"r²SCAN": {"100 T nm": 3.4, "1000 T nm": 76.0}, "PBEsol": {"100 T nm": 3.5, "1000 T nm": 74.0}, "LAK": {"100 T nm": 3.1, "1000 T nm": 75.0}, "HSE06": {"100 T nm": 2.8, "1000 T nm": 72.0}, "r²SCAN with spin–orbit coupling": {"100 T nm": 3.2, "1000 T nm": 74.0}}, "longitudinal_mean": {"r²SCAN": {"100 T nm": 1.8, "1000 T nm": 33.0}, "PBEsol": {"100 T nm": 1.8, "1000 T nm": 30.0}, "LAK": {"100 T nm": 1.8, "1000 T nm": 34.0}, "HSE06": {"100 T nm": 1.7, "1000 T nm": 33.0}, "r²SCAN with spin–orbit coupling": {"100 T nm": 1.6, "1000 T nm": 30.0}}, "in_r²SCAN_at_100_T_nm": {"field along x": {"current along x": 2.4, "current along y": 5.1, "current along z": 1.6}, "field along y": {"current along x": 5.1, "current along y": 2.4, "current along z": 1.6}, "field along z": {"current along x": 3.5, "current along y": 3.5, "current along z": 0.68}}}, "Fermi_surface": {"r²SCAN": {"rho_lambda_1e-16_ohm_m2": {"along a": 38.3, "along c": 17.8, "mean": 27.6}, "mean_speed_1e5_m_s": 3.27, "ballistic_conductance_1e15_S_m2": {"(0001)": 0.354, "(10-10)": 0.219, "(11-20)": 0.222, "(10-11)": 0.33}}, "PBEsol": {"rho_lambda_1e-16_ohm_m2": {"along a": 39.4, "along c": 18.2, "mean": 28.4}, "mean_speed_1e5_m_s": 2.96, "ballistic_conductance_1e15_S_m2": {"(0001)": 0.344, "(10-10)": 0.212, "(11-20)": 0.215, "(10-11)": 0.322}}, "LAK": {"rho_lambda_1e-16_ohm_m2": {"along a": 37.6, "along c": 17.6, "mean": 27.3}, "mean_speed_1e5_m_s": 3.45, "ballistic_conductance_1e15_S_m2": {"(0001)": 0.358, "(10-10)": 0.223, "(11-20)": 0.226, "(10-11)": 0.334}}, "HSE06": {"rho_lambda_1e-16_ohm_m2": {"along a": 39.9, "along c": 17.0, "mean": 27.5}, "mean_speed_1e5_m_s": 4.07, "ballistic_conductance_1e15_S_m2": {"(0001)": 0.366, "(10-10)": 0.215, "(11-20)": 0.217, "(10-11)": 0.339}}, "r²SCAN with spin–orbit coupling": {"rho_lambda_1e-16_ohm_m2": {"along a": 41.5, "along c": 17.8, "mean": 28.7}, "mean_speed_1e5_m_s": 3.16, "ballistic_conductance_1e15_S_m2": {"(0001)": 0.348, "(10-10)": 0.205, "(11-20)": 0.207, "(10-11)": 0.324}}}, "at_0_K": {"Hall_coefficient_1e-10_m3_C": {"r²SCAN": {"equal_mean_free_paths": {"field along a": 4.61, "field along c": -6.05, "mean": 1.05}, "equal_relaxation_times": {"field along a": 1.19, "field along c": -10.1, "mean": -2.56}}}, "largest_change_of_a_component_with_finer_meshes_and_sheets_in_r²SCAN": {"equal_mean_free_paths": {"1e-10_m3_C": 0.009, "percent_of_the_largest_component": 0.2}, "equal_relaxation_times": {"1e-10_m3_C": 0.021, "percent_of_the_largest_component": 0.2}}}, "copper_calculated_likewise": {"Hall_coefficient_at_295_K_1e-10_m3_C": {"with_the_phonons'_scattering": {"r²SCAN": -0.399, "PBEsol": -0.389, "RPBE": -0.477}, "equal_mean_free_paths": {"r²SCAN": -0.357, "PBEsol": -0.358, "LAK": -0.35, "HSE06": -0.375}, "equal_relaxation_times": {"r²SCAN": -0.452, "PBEsol": -0.453, "LAK": -0.444, "HSE06": -0.472}}, "transverse_magnetoresistance_at_100_T_nm_percent": {"r²SCAN": 0.027, "PBEsol": 0.027, "LAK": 0.027, "HSE06": 0.028}}, "structure_in_r²SCAN": {"conventional_cell": {"lengths_A": [6.9368, 6.9368, 3.4466], "angles_deg": [90.0, 90.0, 120.0]}, "primitive_vectors_A": [[6.9368, 0.0, 0.0], [-3.4684, 6.0074, 0.0], [0.0, 0.0, 3.4466]], "fractional_sites": [["Zr", 0.4035, 0.0, 0.0], ["Zr", 0.0, 0.4035, 0.0], ["Zr", 0.5965, 0.5965, 0.0], ["Mo", 0.7485, 0.0, 0.5], ["Mo", 0.0, 0.7485, 0.5], ["Mo", 0.2515, 0.2515, 0.5], ["P", 0.0, 0.0, 0.0], ["P", 0.3333, 0.6667, 0.5], ["P", 0.6667, 0.3333, 0.5]]}, "notes_on_the_results": {"doubts": ["In HSE06 the program warned of a possible lower state, with a gap or unpaired spins, though true metals can get that warning too. None was searched for.", "The mean Hall coefficient's sign depends on the scattering: r²SCAN's for equal paths is the opposite of that for equal times, and so may be wrong.", "In r²SCAN its bands' parts of the mean Hall coefficient for equal paths nearly cancel, so unequal scattering could change even its sign.", "In r²SCAN its ρλ differs 2.2-fold between directions, so a polycrystal's Hall coefficient can lie far from this mean."]}, "run_times": ["r²SCAN relaxation of the crystal, with a search for lower electronic states, in our DFT code (9 atoms): 95 s on 32 vCPUs (AMD EPYC).", "r²SCAN Fermi sheets at 295 K, with their orbits in a magnetic field, in our DFT code (9 atoms): 699 s on 16 vCPUs (AMD EPYC 9755).", "r²SCAN Fermi sheets at 0 K, with their orbits in a magnetic field, in our DFT code, 2 runs (9 atoms): 45 to 80 s each on 16 vCPUs (Intel Xeon).", "PBEsol Fermi sheets at 295 K, with their orbits in a magnetic field, in our DFT code (9 atoms): 341 s on 16 vCPUs (Intel Xeon).", "LAK Fermi sheets at 295 K, with their orbits in a magnetic field, in our DFT code (9 atoms): 212 s on 16 vCPUs (AMD EPYC).", "HSE06 Fermi sheets at 295 K, with their orbits in a magnetic field, in our DFT code (9 atoms): 180 s on 16 vCPUs (AMD EPYC).", "r²SCAN with spin–orbit coupling Fermi sheets at 295 K, with their orbits in a magnetic field, in our DFT code, in which at least one calculation stopped for want of memory: 242 s on 16 vCPUs (AMD EPYC 9755).", "r²SCAN with spin–orbit coupling Fermi sheets at 295 K, with their orbits in a magnetic field, in our DFT code (9 atoms): 83 s on 16 vCPUs (Intel Xeon).", "r²SCAN with spin–orbit coupling Fermi sheets at 295 K, for the sum over their triangles, in our DFT code, 2 runs (9 atoms): 89 to 364 s each on 16 vCPUs (AMD EPYC)."]}